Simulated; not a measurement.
{"formula": "Nb2Ni3Ga", "space_group": "Fmmm", "property": "electric field gradients and quadrupole couplings", "method": {"name": "r²SCAN", "program": "our DFT code", "known_error": "In our tests on 74 crystals, 83 quadrupole couplings of various elements lay typically 10% from the measured ones, and within 25% four times in five, though small ones can be far off."}, "notes": ["The gradients are for atoms at rest. Vzz is the tensor's principal value of largest size. A coupling is the size of eQVzz/h, for the isotope's tabulated quadrupole moment Q (Stone, IAEA, INDC(NDS)-0833, 2021). A site's number counts its element's sites in the structure's order."], "caution": "Some of these results are doubtful; see the notes after them.", "structure": {"cell": {"a": 5.238, "b": 8.404, "c": 14.556}, "sites": [["Nb", "8f", 0.25, 0.25, 0.25], ["Nb", "8g", 0.2442, 0, 0], ["Ni", "8i", 0, 0, 0.1683], ["Ni", "16m", 0, 0.2484, 0.4161], ["Ga", "8i", 0, 0, 0.3346]], "relaxed_in": "r²SCAN", "starting_structure": "a calculated one from the Alexandria database"}, "values": {"sites": {"Nb1": {"Vzz_1e21_V_per_m2": -3.26, "asymmetry": 0.38, "isotope": "93Nb", "quadrupole_coupling_size_MHz": 25.2, "highest_NQR_line_MHz": 4.15}, "Nb2": {"Vzz_1e21_V_per_m2": 5.73, "asymmetry": 0.97, "isotope": "93Nb", "quadrupole_coupling_size_MHz": 44.3, "highest_NQR_line_MHz": 6.8}, "Ni1": {"Vzz_1e21_V_per_m2": -4.09, "asymmetry": 0.7, "isotope": "61Ni", "quadrupole_coupling_size_MHz": 16.0, "highest_NQR_line_MHz": 8.63}, "Ni2": {"Vzz_1e21_V_per_m2": -2.19, "asymmetry": 0.34, "isotope": "61Ni", "quadrupole_coupling_size_MHz": 8.58, "highest_NQR_line_MHz": 4.37}, "Ga": {"Vzz_1e21_V_per_m2": 7.03, "asymmetry": 0.25, "Vzz_axis": "along a (towards a neighbouring Ni)", "isotope": "69Ga", "quadrupole_coupling_size_MHz": 29.1, "highest_NQR_line_MHz": 14.7}}}, "ground_state": {"method": "r²SCAN", "program": "our DFT code", "energy_above_hull_meV_per_atom": 56, "magnetic_order": "none"}, "notes_on_the_results": {"notes": ["By Löwdin's projections, Ga's p orbital along the axis of Vzz holds 0.86 electrons, and the two across it 0.94 each on average. These counts move charge from anions to cations, so they compare only between sites with like neighbours, and to about 0.03 electron. In our tests an imbalance of under 0.2 electron followed the gradient poorly.", "The gradient at Ni1 and Ni2 is less sure than the known error says. In our repeats of gradients over 0.3 × 10²¹ V/m² that passed our other checks, our DFT code's and VASP's sizes differed by over a quarter at 17 of 48 sites of Ni and 12 of 44 of Ir, against 4% of all others.", "At Nb1, Nb2, Ni1 and Ni2, a coarser mesh of k-points may change the gradient by up to a quarter, or by 0.04 × 10²¹ V/m² where it is small.", "Where the asymmetry is near 1, Vzz's sign and axis say little.", "The remaining notes are on the crystal's structure and ground state.", "Another structure of this formula, one from the Materials Project in space group P6_3/mmc, lies 33 meV per atom below the crystal."]}, "run_times": {"this_property": ["Our DFT code, r²SCAN single point with electric field gradients, 2 runs (12 atoms): 14 s (600 k-points) and 50 s (1,152 k-points) on 16 vCPUs (Intel Xeon).", "Our DFT code, r²SCAN single point (12 atoms, 600 k-points): 15 s on 16 vCPUs (Intel Xeon).", "Together these used 21 vCPU-minutes."]}}